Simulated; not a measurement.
{"formula": "La2Pd3Ag6", "space_group": "P-62m", "property": "electric field gradients and quadrupole couplings", "method": {"name": "r²SCAN", "program": "our DFT code", "known_error": "In our tests on 74 crystals, 83 quadrupole couplings of various elements lay typically 10% from the measured ones, and within 25% four times in five, though small ones can be far off."}, "notes": ["The gradients are for atoms at rest. Vzz is the tensor's principal value of largest size. A coupling is the size of eQVzz/h, for the isotope's tabulated quadrupole moment Q (Stone, IAEA, INDC(NDS)-0833, 2021). A site's number counts its element's sites in the structure's order.", "The gradient at Pd is what is left of large parts that cancel. In our repeats of gradients over 0.3 × 10²¹ V/m² that passed our other checks, our DFT code's and VASP's sizes differed by over a quarter at 3 of 36 sites of Pd and 12 of 55 of Pt."], "caution": "Some of these results are doubtful; see the notes after them.", "structure": {"cell": {"a": 7.942, "c": 4.234}, "sites": [["La", "2c", "1/3", "2/3", 0], ["Pd", "3g", 0.4143, 0, 0.5], ["Ag", "3f", 0.2022, 0, 0], ["Ag", "3g", 0.7489, 0, 0.5]], "relaxed_in": "r²SCAN", "starting_structure": "a calculated one from the Alexandria database"}, "values": {"sites": {"La": {"Vzz_1e21_V_per_m2": 0.8, "asymmetry": 0.0, "Vzz_axis": "along c", "isotope": "139La", "quadrupole_coupling_size_MHz": 3.98, "highest_NQR_line_MHz": 0.854}, "Pd": {"Vzz_1e21_V_per_m2": -12.0, "asymmetry": 0.35, "isotope": "105Pd", "quadrupole_coupling_size_MHz": 191, "highest_NQR_line_MHz": 55.9}, "Ag1": {"Vzz_1e21_V_per_m2": -6.32, "asymmetry": 0.62}, "Ag2": {"Vzz_1e21_V_per_m2": 4.02, "asymmetry": 0.13}}}, "ground_state": {"method": "r²SCAN", "program": "our DFT code", "energy_above_hull_meV_per_atom": 82, "magnetic_order": "none"}, "notes_on_the_results": {"notes": ["At La, a coarser mesh of k-points changes the gradient by 13%.", "At Pd, Ag1 and Ag2, a coarser mesh of k-points may change the gradient by up to a quarter, or by 0.04 × 10²¹ V/m² where it is small."]}, "run_times": {"this_property": ["Our DFT code, r²SCAN single point with electric field gradients, 2 runs (11 atoms): 84 s (588 k-points) and 1.9 min (960 k-points) on 4 vCPUs (Intel Xeon)."]}}